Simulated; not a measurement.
{"formula": "Cs4PbO4", "space_group": "P2_1/c", "property": "spin–orbit splittings at the band edges", "method": {"name": "r²SCAN with spin–orbit coupling", "program": "dft", "known_error": "In our tests on 11 semiconductors with no atom heavier than tellurium, r²SCAN's split-off energies were typically 5% under the measured ones (in Carrier and Wei, arXiv:cond-mat/0403409), while its gaps are usually too narrow, and its spin splittings have had only one test against measurement (Sakano et al., arXiv:1205.3005)."}, "notes": ["The bands, and so the gap, were made self-consistent with spin–orbit coupling, with no atom moved.", "The crystal has an inversion, which with time reversal keeps every level twofold, so no band's spins are split.", "The remaining notes are on the crystal's structure and ground state.", "The gap in r²SCAN+rVV10 is typically 20 to 30% too narrow, by our tests."], "values": {"r²SCAN_gap_without_the_coupling_eV": 2.33, "r²SCAN_gap_with_the_coupling_eV": 2.34, "valence_top_at": "Γ", "conduction_bottom_at": "Γ", "valence_spin_splitting_meV": 0, "valence_spin_splitting_coefficient_α_eV_Å": 0, "conduction_spin_splitting_meV": 0, "conduction_spin_splitting_coefficient_α_eV_Å": 0}, "structure": {"cell": {"a": 7.188, "b": 19.762, "c": 7.1, "beta": 112.11}, "sites": [["Cs", "4e", 0.1475, 0.0831, 0.2171], ["Cs", "4e", 0.2033, 0.2167, 0.6779], ["Cs", "4e", 0.2865, 0.0156, 0.7478], ["Cs", "4e", 0.3193, 0.6883, 0.3287], ["Pb", "4e", 0.2432, 0.623, 0.8051], ["O", "4e", 0.0654, 0.6945, 0.5968], ["O", "4e", 0.076, 0.5942, -0.0221], ["O", "4e", 0.2827, 0.5481, 0.6177], ["O", "4e", 0.4894, 0.1666, 0.4999]], "relaxed_in": "r²SCAN+rVV10", "starting_structure": "a measured one from the Crystallography Open Database"}, "ground_state": {"method": "r²SCAN+rVV10", "program": "dft", "energy_above_hull_meV_per_atom": 0, "magnetic_order": "none"}, "notes_on_the_results": {"notes": ["Without the coupling, neither edge is a threefold level that lies clear of the other bands, so no split-off energy is given."]}, "run_times": {"this_property": ["r²SCAN single point (36 atoms, 12 k-points): 65 s on 4 vCPUs (Intel Xeon).", "r²SCAN single point (36 atoms, 60 k-points): 37 s on 16 vCPUs (Intel Xeon).", "r²SCAN single point with band energies, 2 runs (36 atoms, 12 k-points): 7 s (bands at 5 k-points) and 20 s (bands at 42 k-points) on 16 vCPUs (AMD EPYC).", "r²SCAN+SOC single point with band energies (36 atoms, 12 k-points, with a search for the band edges over many further k-points): 34 s on 16 vCPUs (AMD EPYC).", "Together these used 30 vCPU-minutes."]}}